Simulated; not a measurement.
{"formula": "Pt2RhSb", "space_group": "Cmmm", "property": "electric field gradients and quadrupole couplings", "method": {"name": "r²SCAN", "program": "dft", "known_error": "These runs use's own PAW data, which differ from the ground state's."}, "notes": ["The gradients are for atoms at rest. Vzz is the tensor's principal value of largest size. A coupling is the size of eQVzz/h, for the isotope's tabulated quadrupole moment Q (Stone, IAEA, INDC(NDS)-0833, 2021).", "Spin–orbit coupling is left out, which can move the gradients at and beside Pt and Sb. In our tests it moved some heavy elements' by next to nothing, and Bi's in Bi₂Se₃ by over half.", "We haven't compared a gradient at Pt with measurement, so the known error doesn't cover it."], "caution": "Some of these results are doubtful; see the notes after them.", "structure": {"cell": {"a": 5.401, "b": 6.504, "c": 3.729}, "sites": [["Pt", "4e", 0.25, 0.25, 0], ["Rh", "2c", 0.5, 0, 0.5], ["Sb", "2d", 0, 0, 0.5]], "relaxed_in": "r²SCAN", "starting_structure": "a calculated one from the Alexandria database"}, "values": {"sites": {"Pt": {"Vzz_1e21_V_per_m2": -23.2, "asymmetry": 0.09, "Vzz_axis": "at 29° to its shortest bond (to Pt)"}, "Rh": {"Vzz_1e21_V_per_m2": 7.35, "asymmetry": 0.96}, "Sb": {"Vzz_1e21_V_per_m2": -12.0, "asymmetry": 0.23, "isotope": "121Sb", "quadrupole_coupling_size_MHz": 158, "highest_NQR_line_MHz": 46.9}}}, "ground_state": {"method": "r²SCAN", "program": "dft", "energy_above_hull_meV_per_atom": 83, "magnetic_order": "none"}, "notes_on_the_results": {"notes": ["Among the atoms of Pt, Vzz lies along 2 different directions.", "By Löwdin's projections in the DFT code, Pt's d orbitals hold 9.03 electrons, and dxy + dx²−y² − (dxz + dyz)/2 − dz² is +0.04, with z along the axis of Vzz. These counts move charge from anions to cations, so they compare only between sites with like neighbours, and to about 0.03 electron. A positive imbalance makes Vzz more positive, but uneven p orbitals, which aren't counted, often outweigh it.", "The gradient at Pt is what is left of large parts that cancel.", "At Rh and Sb, a coarser mesh of k-points may change the gradient by up to a quarter, or by 0.04 × 10²¹ V/m² where it is small.", "Where the asymmetry is near 1, Vzz's sign and axis say little.", "The remaining notes are on the crystal's structure and ground state.", "Started from a learned potential's guess instead, DFT relaxes the crystal into another form, with space group P4/mmm and 16.06 Å³ per atom, which is 19 meV per atom lower, and which the energy above the hull doesn't count."]}, "run_times": {"this_property": ["r²SCAN single point with electric field gradients (4 atoms, 15,488 k-points): 54 s on 16 vCPUs (Intel Xeon).", "r²SCAN single point with electric field gradients on a coarser k-mesh as a check (4 atoms, 6,144 k-points): 1.9 min on 4 vCPUs (Intel Xeon).", "r²SCAN single point (4 atoms, 3,168 k-points): 28 s on 4 vCPUs (AMD EPYC).", "Together these used 24 vCPU-minutes."]}}